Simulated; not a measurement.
{"formula": "BaCa2La", "space_group": "R3m", "property": "Bader charges", "method": {"name": "r²SCAN, with Bader's analysis of the density", "program": "our DFT code", "known_error": "In our tests on over 100 crystals, our DFT code's and VASP's mean charges of an element differed by 0.01 e in the median, and by about 0.3 e at most, in perchlorates, where our DFT code's match a calculation with all the electrons."}, "notes": ["A Bader charge is not an oxidation state: in a salt it's usually smaller, and in an alloy it also counts how the atoms share the space.", "Our own script averages the atoms' charges, and gives any maximum of the density on a bond between two like atoms of a non-metal or metalloid to those atoms.", "The remaining notes are on the crystal's structure and ground state.", "r²SCAN can give a metal moments that are too large, or that the real one lacks, and can choose the wrong order."], "caution": "Some of these results are doubtful; see the notes after them.", "structure": {"cell": {"a": 4.013, "c": 39.864}, "sites": [["Ba", "3a", 0, 0, 0], ["Ca", "3a", 0, 0, 0.246], ["Ca", "3a", 0, 0, 0.4222], ["La", "3a", 0, 0, 0.8334]], "relaxed_in": "r²SCAN", "starting_structure": "a calculated one from the Alexandria database"}, "values": {"mean_charges_e": null}, "ground_state": {"method": "r²SCAN", "program": "our DFT code", "energy_above_hull_meV_per_atom": 58, "magnetic_order": "ferromagnetic"}, "notes_on_the_results": {"notes": ["A run for this analysis departs from the ground state's: a moment differs by 0.52 μB. So one of the two isn't converged, or they are in different states. For that reason its figures, which follow, don't count as the crystal's values.", "Bader charges, in e, as each element's mean: Ba +0.06, Ca +0.61 and La −1.15.", "The density has maxima away from the nuclei, whose 0.12 electrons per formula unit belong to no atom.", "The atoms' regions have mean volumes, in Å³, of: Ba 51.1, Ca 32.2 and La 67.3."]}, "run_times": {"this_property": ["Our DFT code, r²SCAN single point with Bader charges, 2 runs (4 atoms, 1,352 k-points, spin-polarised): 4.9 to 8.1 min each on 16 vCPUs (Intel Xeon)."]}}